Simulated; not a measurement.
{"formula": "CaBiCuSe3", "space_group": "P2_1/m", "property": "surface energy and band edges", "of": {"face": "(1 0 -1)", "termination": "Ca, with Se at 1.06 Å beneath it as cut"}, "method": {"name": "r²SCAN+rVV10 on a slab, with HSE06 for the band edges that are marked so", "program": "dft", "known_error": "In our tests on ten faces, ionisation energies were on average 0.4 eV off in HSE06 and 0.8 in r²SCAN, and up to 1.1 and 1.7 too low (MgO), and seven faces' affinities 0.3 and 0.4 eV off on average, and up to 0.9 and 1.2; the surface energy is untested."}, "notes": ["The cut breaks 13.6 Ca–Se (3.03 to 3.24 Å) bonds per nm², for the two new faces together.", "The slab is bare and stoichiometric. A learned potential (PET-OMat) chose its cut and starting positions, from which r²SCAN+rVV10 relaxed it, with its middle held. A reconstruction may have been missed.", "The remaining notes are on the crystal's structure and ground state.", "The ground state's two gaps alone don't show whether spin–orbit coupling has inverted the bands.", "r²SCAN+rVV10 puts Cu's and Ag's filled d levels too high, so such a compound's gap is typically 0.6 to 1.1 eV too narrow, and can close.", "With spin–orbit coupling a gap in r²SCAN+rVV10 is usually too narrow, unless the bands are inverted, so it needn't be nearer the real one than the gap without."], "caution": "Some of these results are doubtful; see the notes after them.", "structure": {"cell": {"a": 8.472, "b": 4.018, "c": 8.852, "beta": 101.45}, "sites": [["Ca", "2e", 0.1722, 0.25, 0.2413], ["Bi", "2e", 0.6664, 0.25, 0.1666], ["Cu", "2e", 0.0737, 0.25, 0.5738], ["Se", "2e", 0.0946, 0.25, 0.8675], ["Se", "2e", 0.585, 0.25, 0.8296], ["Se", "2e", 0.7773, 0.25, 0.4981]], "relaxed_in": "r²SCAN+rVV10", "starting_structure": "a calculated one from the Alexandria database", "slab": {"atoms": 36, "thickness_A": 20.1, "surface_cell": {"a": 4.02, "b": 10.97, "gamma": 90.0}}}, "values": {"surface_energy_J_per_m2": 0.53, "ionisation_energy_eV": 3.56, "electron_affinity_eV": 2.44, "ionisation_energy_hse06_eV": 4.04, "electron_affinity_hse06_eV": 2.35, "gap_at_face_eV": 1.12, "tensile_surface_stress_averaged_over_directions_N_per_m": -0.7, "outer_atoms_move_out_from_slab_middle_A": {"Ca": -0.61}}, "ground_state": {"method": "r²SCAN+rVV10", "program": "dft", "energy_above_hull_meV_per_atom": 60, "magnetic_order": "none"}, "notes_on_the_results": {"notes": ["The values leave out spin–orbit coupling, which takes the crystal's gap from 1.12 to 0.43 eV, and can move both band edges. If it inverts the bands, the real face may have states that cross the gap."]}, "run_times": {"this_property": ["The learned potential PET-OMat, first guess at the structure, which DFT may not use (12 atoms): 8 s on 4 vCPUs (AMD EPYC).", "The learned potential PET-OMat, screening and relaxations of candidate slabs, 3 runs (at most 128 atoms): from 48 s (1 face) to 5.0 min (13 faces) on 16 vCPUs (AMD EPYC), summing to 6.9 min.", "r²SCAN+rVV10 relaxation in a fixed cell, 6 runs (8 k-points, cell with vacuum): from 18 s (24 atoms, 6 steps) to 53 s (36 atoms, 6 steps) on 16 vCPUs (Intel Xeon), summing to 3.1 min.", "r²SCAN+rVV10 single point, 5 runs (cell with vacuum): from 19 s (24 atoms, 15 k-points) to 59 s (36 atoms, 15 k-points) on 16 vCPUs (Intel Xeon), summing to 3.0 min.", "r²SCAN+rVV10 single point, 7 runs: from 24 s (12 atoms, 45 k-points) to 79 s (24 atoms, 10 k-points, cell with vacuum) on 4 vCPUs (Intel Xeon), summing to 4.5 min.", "r²SCAN+rVV10 single point with band energies, 3 runs (36 atoms, cell with vacuum): from 41 s (15 k-points, bands at 26 k-points) to 80 s (10 k-points, bands at 21 k-points) on 16 vCPUs, summing to 2.8 min.", "r²SCAN+rVV10 single point with band energies, 2 runs (12 atoms, bands at 1 k-point): 20 s (30 k-points) and 27 s (48 k-points) on 4 vCPUs (Intel Xeon).", "HSE06 single point with band energies (12 atoms, 48 k-points, bands at 3 k-points): 1.9 min on 16 vCPUs (Intel Xeon).", "HSE06 single point, 3 runs (24 atoms, 6 k-points, cell with vacuum): 71 to 88 s each on 16 vCPUs (Intel Xeon), summing to 3.9 min.", "Together these used 6.1 vCPU-hours.", "These runs were for 3 cuts of its faces together."]}}